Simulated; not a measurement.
{"material": "amorphous B₅₂H₂₀C₁₄Si₁₄ at 2.063 g/cm³", "family": "covalent amorphous films", "design": {"base": "B", "second": "C", "second_percent": 14, "third": "H", "third_percent": 20, "fourth": "Si", "fourth_percent": 14, "packing": 89}, "nominal_atomic_percent": {"B": 52.0, "C": 14.0, "H": 20.0, "Si": 14.0}, "method": "One cell of this glass, which learned potentials quenched from the melt and DFT then relaxed. One cell's values scatter about the glass's. Springs hindered gas molecules from forming while it was hot, and where there is Si they also hinder any O from bonding to C or H. The density is an input. So fast a quench leaves far more dangling bonds than a real film has, and the composition may really crystallise or unmix. VASP then calculated the cells in r²SCAN+rVV10 at one k-point, without spin. A cell counts as relaxed if no force is over 0.15 eV/Å. A learned potential proposes how the ions follow a strain or a field, and directions in which it slides are pinned. That can leave one cell's modulus a fifth too high. The moduli are Voigt's averages, an upper bound. Neighbours are counted within 0.4 Å of the sum of their covalent radii but not across four-membered rings, and their means are over the atoms other than hydrogen. The mean bond length averages each kind of bond's median, and leaves out bonds to hydrogen. The formation energy is from the elements' crystals and molecules, whose runs had their own cutoff and k-meshes, with no correction. The electrons' responses are plain r²SCAN's. The spectrum is of independent electrons on a finer mesh, with the empty bands raised by HSE06's shift. The index is at 633 nm, from ε∞ in a finite field, with that spectrum's dispersion. A defect's absorption can pull a cell's index below √ε∞.", "check_against_measurements": {"summary": "Against measurements on deposited films, at their measured densities, this method's mean error, and its root-mean-square error in a change, were: Young's modulus 15% high and 31% (9 cases, and 4 with no value); index 31% high and 76% (10 cases, and 7 with no value); dielectric constant κ 4% low and 23% (13 cases, and 1 with no value). Over amorphous materials of all sorts, they were 1% high and 2% for 50 bond lengths, and 1% high and 13% for 53 coordination numbers. The index did no better than predicting no change. No formation energy or thermal conductivity was compared.", "properties": {"Young's modulus": {"bar": "missed, with an error in a change of 31%, against a bar of 22% and 143% for predicting no change", "least_change_taken_as_resolved": "37%"}, "dielectric constant κ": {"bar": "missed, with an error in a change of 23%, against a bar of 15% and 40% for predicting no change", "least_change_taken_as_resolved": "27%"}, "mean bond length": {"bar": "missed, with an error in a change of 2.7% among films, against a bar of 2% and 22% for predicting no change", "least_change_taken_as_resolved": "4%"}, "mean coordination number": {"bar": "missed, with an error in a change of 13% (15% among films), against a bar of 10% and 69% for predicting no change", "least_change_taken_as_resolved": "17%"}}, "failed": {"refractive index": "an error in a change of 76%, against a bar of 3.5% and 18% for predicting no change"}}, "atoms_in_the_cell": {"B": 61, "C": 16, "H": 23, "Si": 16}, "density_g_per_cm3": 2.063, "youngs_modulus_gpa": 151.557, "mean_coordination": 4.839, "mean_bond_length_angstrom": 1.828, "formation_energy_ev_per_atom": 0.267, "pressure_gpa": -0.568, "bulk_modulus_gpa": 89.046, "shear_modulus_gpa": 62.301, "hse06_gap_between_levels_at_gamma_ev": 0.64, "failures": ["It gave no response to a field. Its ε∞ was very uneven or far too large, as a level in the gap can make it, and is left out."], "structure_from_the_learned_potential": {"cubic_cell_side_angstrom": 10.215, "positions_angstrom": {"B": [[2.73, 3.714, 2.99], [9.319, 9.28, 8.333], [3.67, 2.728, 8.807], [9.376, 5.277, 3.99], [7.726, 7.115, 6.735], [3.659, 4.218, 7.993], [1.326, 8.776, 3.982], [8.408, 7.864, 1.545], [3.432, 5.399, 2.963], [2.237, 7.677, 2.843], [1.041, 6.575, 2.173], [2.136, 3.891, 8.796], [7.693, 5.752, 3.375], [4.854, 9.043, 7.697], [8.338, 9.661, 1.562], [2.341, 2.52, 9.922], [8.769, 6.272, 0.897], [2.763, 8.261, 1.382], [7.241, 6.951, 5.121], [9.817, 3.29, 6.012], [4.114, 1.463, 7.736], [7.694, 2.421, 6.136], [3.19, 5.792, 8.793], [5.851, 8.428, 8.964], [0.521, 4.34, 8.344], [4.031, 2.46, 0.334], [3.2, 5.977, 5.981], [8.889, 7.492, 8.012], [9.238, 3.508, 4.437], [9.22, 9.923, 4.562], [9.78, 9.281, 6.117], [7.651, 8.729, 4.315], [9.583, 8.695, 2.424], [5.709, 0.599, 6.164], [0.035, 5.356, 1.524], [9.252, 3.421, 8.382], [6.357, 3.791, 5.349], [8.043, 9.886, 5.814], [2.055, 4.68, 5.543], [4.379, 5.888, 1.648], [6.842, 8.492, 5.927], [1.006, 8.361, 1.991], [1.348, 3.08, 5.975], [0.304, 0.886, 3.938], [10.043, 7.523, 1.113], [9.294, 0.197, 2.79], [1.776, 4.954, 3.746], [3.824, 4.352, 6.229], [8.282, 4.077, 3.192], [0.392, 2.488, 4.51], [1.962, 7.06, 8.681], [1.52, 5.557, 9.47], [2.753, 6.486, 1.61], [1.914, 3.387, 4.388], [3.064, 6.982, 7.387], [6.656, 4.257, 3.63], [8.299, 8.657, 6.984], [7.54, 2.924, 4.323], [6.368, 5.591, 4.624], [4.234, 5.658, 7.362], [0.585, 4.729, 6.457]], "C": [[1.526, 5.503, 0.841], [0.424, 5.532, 3.149], [5.439, 9.236, 6.209], [5.379, 0.477, 2.9], [7.624, 6.555, 2.009], [0.009, 8.498, 4.838], [9.158, 8.36, 3.917], [7.219, 0.947, 6.342], [3.888, 10.211, 8.225], [4.608, 1.742, 6.264], [0.277, 9.843, 7.377], [9.407, 4.816, 5.517], [4.841, 3.198, 5.664], [8.716, 3.008, 7.084], [6.054, 7.151, 9.786], [1.712, 0.056, 4.068]], "H": [[5.807, 3.851, 2.741], [4.523, 3.026, 4.631], [5.724, 1.38, 2.402], [1.257, 9.389, 7.53], [5.271, 0.699, 3.962], [3.701, 1.393, 5.741], [5.377, 6.006, 7.408], [2.066, 0.271, 5.087], [4.368, 1.39, 0.722], [4.655, 8.947, 5.498], [3.736, 8.014, 7.336], [3.62, 9.07, 1.216], [2.893, 10.039, 7.785], [1.818, 2.322, 6.756], [7.235, 0.821, 7.447], [7.526, 5.104, 8.759], [2.451, 7.805, 4.083], [7.307, 1.883, 3.804], [3.716, 10.168, 9.3], [4.403, 0.208, 2.509], [2.477, 0.418, 3.383], [6.589, 9.342, 9.284], [0.383, 0.712, 7.426]], "Si": [[4.351, 3.869, 1.842], [1.108, 0.864, 0.077], [5.953, 7.231, 1.517], [0.156, 1.765, 2.028], [0.326, 6.326, 7.851], [1.351, 8.539, 10.089], [4.83, 5.743, 9.894], [4.432, 6.011, 4.54], [6.614, 9.295, 2.659], [9.031, 3.618, 1.438], [1.784, 3.643, 1.249], [8.01, 2.625, 9.783], [7.803, 6.475, 9.356], [8.849, 0.295, 9.969], [5.538, 3.456, 9.524], [7.73, 5.16, 6.327]]}}, "structure_relaxed_by_dft": {"cubic_cell_side_angstrom": 10.215, "positions_angstrom": {"B": [[2.542, 3.615, 2.946], [9.384, 9.2, 8.333], [3.597, 2.745, 8.796], [9.393, 5.255, 3.836], [7.716, 7.04, 6.765], [3.686, 4.28, 8.095], [1.282, 8.743, 3.951], [8.506, 7.855, 1.633], [3.323, 5.278, 2.935], [2.254, 7.664, 2.851], [1.026, 6.591, 2.086], [2.118, 3.811, 8.735], [7.696, 5.625, 3.215], [4.857, 9.096, 7.742], [8.349, 9.721, 1.601], [2.287, 2.501, 9.94], [8.889, 6.342, 0.901], [2.835, 8.252, 1.396], [7.159, 7.02, 5.168], [9.694, 3.403, 6.035], [4.067, 1.499, 7.719], [7.683, 2.457, 6.209], [3.272, 5.913, 8.784], [5.817, 8.47, 8.984], [0.505, 4.36, 8.419], [4.047, 2.424, 0.309], [3.251, 5.96, 5.958], [8.865, 7.421, 8.041], [9.29, 3.541, 4.397], [9.178, 9.875, 4.605], [9.789, 9.273, 6.134], [7.613, 8.75, 4.355], [9.631, 8.765, 2.453], [5.753, 0.657, 6.223], [0.028, 5.297, 1.415], [9.193, 3.517, 8.456], [6.327, 3.829, 5.254], [8.018, 9.862, 5.897], [2.027, 4.681, 5.511], [4.397, 5.875, 1.763], [6.783, 8.493, 5.943], [1.045, 8.376, 2.064], [1.26, 3.122, 6.043], [0.283, 0.878, 4.057], [10.12, 7.674, 1.073], [9.258, 0.175, 2.912], [1.765, 4.981, 3.725], [3.825, 4.365, 6.215], [8.309, 3.989, 3.113], [0.321, 2.463, 4.671], [2.008, 7.093, 8.62], [1.586, 5.61, 9.409], [2.762, 6.451, 1.616], [1.809, 3.376, 4.422], [3.124, 7.016, 7.338], [6.657, 4.22, 3.535], [8.31, 8.556, 6.947], [7.525, 2.918, 4.318], [6.418, 5.577, 4.56], [4.257, 5.652, 7.349], [0.558, 4.836, 6.36]], "C": [[1.561, 5.553, 0.772], [0.429, 5.534, 3.057], [5.442, 9.315, 6.247], [5.391, 0.546, 2.897], [7.679, 6.598, 2.025], [10.198, 8.45, 4.86], [9.123, 8.335, 3.941], [7.291, 0.981, 6.454], [3.84, 0.027, 8.198], [4.638, 1.77, 6.253], [0.37, 9.714, 7.405], [9.432, 4.9, 5.386], [4.832, 3.227, 5.651], [8.481, 3.386, 7.114], [6.053, 7.224, 9.88], [1.678, 0.026, 4.123]], "H": [[5.795, 3.792, 2.67], [4.498, 3.058, 4.615], [5.758, 1.426, 2.366], [1.304, 9.148, 7.431], [5.272, 0.805, 3.951], [3.776, 1.343, 5.7], [5.421, 5.939, 7.388], [2.064, 0.191, 5.142], [4.432, 1.335, 0.602], [4.62, 9.074, 5.555], [3.782, 8.033, 7.226], [3.751, 9.016, 1.314], [2.912, 10.058, 7.625], [1.781, 2.382, 6.818], [7.345, 0.871, 7.559], [7.494, 5.113, 8.964], [2.545, 7.823, 4.054], [7.37, 1.83, 3.866], [3.552, 10.198, 9.252], [4.409, 0.29, 2.498], [2.426, 0.42, 3.426], [6.602, 9.395, 9.229], [0.587, 0.567, 7.52]], "Si": [[4.222, 3.722, 1.874], [1.148, 0.776, 10.188], [5.976, 7.312, 1.599], [0.123, 1.511, 1.916], [0.335, 6.293, 7.84], [1.471, 8.544, 10.079], [4.83, 5.8, 9.99], [4.427, 5.955, 4.438], [6.604, 9.347, 2.694], [9.109, 3.428, 1.395], [1.538, 3.675, 1.189], [7.967, 2.543, 9.754], [7.783, 6.492, 9.466], [8.853, 0.268, 9.93], [5.463, 3.521, 9.462], [7.816, 5.093, 6.288]]}}, "run_times": ["melt and quenches on learned NEPs in LAMMPS, and an anneal on PET-MAD-S 1.6, 6 runs (114 to 116 atoms): 7,262 to 12,357 s each on 4 vCPUs (AMD EPYC).", "r²SCAN+rVV10 relaxation in VASP, 6 runs (114 to 116 atoms): 376 to 923 s each on 16 vCPUs (AMD EPYC, Intel Xeon).", "r²SCAN response to a field in VASP, 4 runs (114 to 116 atoms): 656 to 1,694 s each on 16 vCPUs (AMD EPYC, Intel Xeon).", "r²SCAN+rVV10 force constants in VASP, 4 runs (114 to 116 atoms): 464 to 908 s each on 16 vCPUs (AMD EPYC, Intel Xeon).", "r²SCAN+rVV10 elastic constants in VASP, 6 runs (114 to 116 atoms): 858 to 1,117 s each on 16 vCPUs (AMD EPYC, Intel Xeon).", "HSE06 levels in VASP, 4 runs (114 to 116 atoms): 51 to 81 s each on 16 vCPUs (AMD EPYC, Intel Xeon).", "r²SCAN optical spectrum in VASP, 4 runs (114 to 116 atoms): 221 to 435 s each on 16 vCPUs (AMD EPYC, Intel Xeon)."]}